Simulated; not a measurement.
{"formula": "YW2Si2", "space_group": "I4/mmm", "property": "Bader charges", "method": {"name": "r²SCAN, with Bader's analysis of the density", "program": "our DFT code", "known_error": "In our tests on over 100 crystals, our DFT code's and VASP's mean charges of an element differed by 0.01 e in the median, and by about 0.3 e at most, in perchlorates, where our DFT code's match a calculation with all the electrons."}, "notes": ["A Bader charge is not an oxidation state: in a salt it's usually smaller, and in an alloy it also counts how the atoms share the space.", "Our own script averages the atoms' charges, and gives any maximum of the density on a bond between two like atoms of a non-metal or metalloid to those atoms.", "Electrons between the atoms, as in an electride, count as an atom's unless the density has a maximum there.", "The values leave out spin–orbit coupling."], "structure": {"cell": {"a": 3.959, "c": 11.177}, "sites": [["Y", "2a", 0, 0, 0], ["W", "4d", 0, 0.5, 0.25], ["Si", "4e", 0, 0, 0.3929]], "relaxed_in": "r²SCAN", "starting_structure": "a calculated one from the Open Quantum Materials Database"}, "values": {"mean_charges_e": {"Y": 1.67, "W": 0.09, "Si": -0.93}, "mean_basin_volumes_Å3": {"Y": 14.9, "W": 18.1, "Si": 18.3}}, "ground_state": {"method": "r²SCAN", "program": "our DFT code", "energy_above_hull_meV_per_atom": 89, "magnetic_order": "none"}, "run_times": {"this_property": ["Our DFT code, r²SCAN single point with Bader charges (5 atoms, 972 k-points): 8 s on 4 vCPUs (AMD EPYC)."]}}